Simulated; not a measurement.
{"formula": "Hg4BeSe5", "space_group": "I-4", "property": "lattice thermal conductivity", "of": {"temperature_K": 300}, "method": {"name": "the phonons' Boltzmann equation with three-phonon, four-phonon and isotope scattering, and wave-like tunnelling between branches, on forces from r²SCAN+rVV10", "program": "The DFT code, phono3py 4.13 and FourPhonon 1.3, with our own scripts for the force constants", "known_error": "In our tests near 300 K, some in PBEsol, crystals that were too anharmonic for this method or had imaginary modes came out at 0.3 to 4 times the measured value."}, "notes": ["Hg and Be are ordered here on sites with like surroundings, over which a real sample may mix them at random. The conductivity is the ordered model's. Scattering by disorder is left out, so the disordered alloy's may be several times lower, above all where it mixes unlike masses.", "An element's sites are numbered in the order in which the structure lists them.", "Wavevectors q are in the reciprocal axes of the conventional cell. After ≡ comes the shortest equivalent one.", "The values leave out spin–orbit coupling.", "The remaining notes are on the crystal's structure and ground state.", "With spin–orbit coupling a gap in r²SCAN+rVV10 is usually too narrow, so it needn't be nearer the real one than the gap without."], "caution": "Some of these results are doubtful; see the notes after them.", "structure": {"cell": {"a": 9.336, "c": 5.957}, "sites": [["Hg", "8g", 0.1011, 0.2874, 0.4983], ["Be", "2a", 0, 0, 0], ["Se", "2c", 0, 0.5, 0.25], ["Se", "8g", 0.0843, 0.8201, 0.789]], "relaxed_in": "r²SCAN+rVV10", "starting_structure": "a calculated one, made by putting other elements into a structure from the Materials Project or the Crystallography Open Database and relaxing it with the learned potential PET-OMat"}, "values": {"conductivity_W_per_m_K": null}, "ground_state": {"method": "r²SCAN+rVV10", "program": "dft", "energy_above_hull_meV_per_atom": 35, "magnetic_order": "none"}, "notes_on_the_results": {"notes": ["The conductivity isn't settled, since at 300 K the calculated widths of its phonons are on average 11.9% of their frequencies, and we trust this perturbation theory only up to 8%. Without four-phonon scattering, whose calculated rates are unsure once they are so high, the mean width would be 6.8%. The fitted force constants give no imaginary phonon.", "The solution itself came to 0.35 W/(m K), as a mean over directions. That and the figures below may be far off, and count as no values. In our tests, crystals that were too anharmonic mostly came out at 0.4 to 0.9 times their measured conductivities, but CuI at 4 times. The force constants were fitted to the forces in 142 randomly displaced supercells, without the long-range forces of Born charges, for which the crystal's gap in r²SCAN+rVV10 is too narrow.", "By direction, the solution came to 0.35 W/(m K) in the plane of a and b, and 0.35 along c.", "The heat capacity is 1.50 MJ/(m³ K). In displacements as large as classical thermal motion's, the cubic forces are 26% of the harmonic ones. The strongest bonds set that figure, which says little of a loosely held atom. Over all the modes, most of which carry little heat, the phonons' widths are on average 11.9% of their frequencies, and would be 6.8% without four-phonon scattering. Four-phonon collisions make 44% of the scattering of those that carry the heat.", "Half of the heat is carried by phonons below 13 cm⁻¹, and nine tenths below 73, in a spectrum that reaches 461 and whose widest gap runs from 199 to 436. Half is carried by free paths of over 17 nm, in modes that hold 0.22% of the heat capacity. Half is carried by phonons that are faster than 1.4 km/s, and half by those that live longer than 14 ps. These medians follow whichever modes still carry the heat, so more scattering can raise them.", "By frequency, in steps of 20 cm⁻¹ from zero, the shares of the heat are 63, 11, 6, 14, 1, 0 and 2%, with 3% above 140. By branch, counted from the lowest at each wavevector, the first 6 carry 35, 26, 3, 1, 1 and 1%, and the other 24 together 34%.", "These are the 8 modes with the largest shares of the heat on this mesh of 882 wavevectors, each with its number of equivalent wavevectors, its frequency, speed and lifetime, and their joint share: branch 1 at q = (1/7, 0, 0), ×4, 7 cm⁻¹, 1.8 km/s, 66 ps, 11.8%; branch 2 at q = (1/7, 0, 0), ×4, 9 cm⁻¹, 1.6 km/s, 54 ps, 8.1%; branch 2 at q = (1/7, 0, 1/9), ×8, 12 cm⁻¹, 1.5 km/s, 22 ps, 5.6%; branch 1 at q = (1/7, 0, 1/9), ×8, 9 cm⁻¹, 1.1 km/s, 36 ps, 5.5%; branch 1 at q = (1/7, 1/7, 0), ×4, 9 cm⁻¹, 1.6 km/s, 37 ps, 4.6%; branch 2 at q = (1/7, 1/7, 0), ×4, 12 cm⁻¹, 1.5 km/s, 32 ps, 3.7%; branch 2 at q = (0, 0, 1/9), ×2, 10 cm⁻¹, 1.4 km/s, 40 ps, 3.2%; branch 1 at q = (0, 0, 1/9), ×2, 10 cm⁻¹, 1.4 km/s, 40 ps, 3.2%. The modes nearest Γ also stand for the longer waves that the mesh misses, so their shares, and those of the lowest frequencies, depend on the mesh. The four-phonon rates are sampled at random, so the lifetime and share of a mode that is scattered mostly that way can be far off.", "It would be 106% higher without four-phonon scattering, the same with one isotope of each element, and the same by relaxation times, which treat every collision as resisting the flow. The rise without four-phonon scattering is more than those collisions' share suggests, partly since it rests on modes with little other scattering, which are sampled coarsely. Tunnelling between modes gives 41% of it, or 0.14 W/(m K), which is left out of the shares of the heat above. Our own correction for the longest sound waves, which phono3py's mesh samples poorly, gives 12% of the conductivity. In grains of 100 nm, whose walls scatter every phonon, it is 0.30 W/(m K), or 86% as much. Of the heat in those grains, tunnelling aside, half is carried below 19 cm⁻¹ and nine tenths below 77, and the lowest three branches carry 53%. With the bulk crystal's tunnelling, the conductivity within such a grain is 0.29 W/(m K) along a, 0.29 along b and 0.31 along c. Tunnelling isn't calculated again for the mean values without four-phonon scattering, with one isotope of each element and in grains, but is held at 0.14 W/(m K).", "By the fitted force constants, the lowest optical mode at Γ is 23 cm⁻¹, moving the atoms mostly perpendicular to c, with 89% of its kinetic energy on Hg and 11% on Se (11% on Se2); and the lowest mode of the waves that double the cell, at the zone-boundary point q = (0, 0, 1) ≡ (1, 0, 0), is 15 cm⁻¹, moving the atoms mostly perpendicular to c, with 87% of its kinetic energy on Hg and 13% on Se. Under 40 cm⁻¹ the fit can be off by tens of cm⁻¹, and can hide a weak instability.", "At 300 K its phonons are strongly damped. Heat then also shifts their frequencies, which is left out, and can change the value by a third or more.", "A separate calculation of its harmonic spectrum, by frozen waves, found no imaginary mode at its own wavevectors.", "The remaining notes are on the crystal's structure and ground state.", "In r²SCAN+rVV10, a gap as narrow as this crystal's is often half the real one, or less."]}, "run_times": {"this_property": ["Drawing of randomly displaced supercells: 1 s on 4 vCPUs (Intel Xeon).", "r²SCAN+rVV10 single point, 146 runs: from 20 s (30 atoms, 24 k-points) to 91 s (50 atoms, 48 k-points) on 16 vCPUs, summing to 97 min.", "phono3py and FourPhonon, phonon Boltzmann transport with three-phonon scattering and randomly sampled four-phonon processes, after a fit of force constants to given forces (10 atoms, 882 three-phonon q-points): 3.2 min on 16 vCPUs (AMD EPYC).", "Together these used 27 vCPU-hours."]}}